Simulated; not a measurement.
{"step": "CH3OH* → CH3O* + H*", "face": "RuAl(110)", "about": "Part of a network of reactions for the thermal atomic layer deposition of RuAl on itself. The slab was cut from the crystal at rev-vdW-DF2's lattice (a = 2.993 Å), and is 6.3 Å thick, with its lowest 50% of atoms held and Al and Ru outermost. In rev-vdW-DF2 its surface energy is 42% above that of the lowest face that was tried, (100), at chemical potentials midway between those of the film's equilibria with its two neighbouring solids. In rev-vdW-DF2's tests of this slab with Cl, CO and an adatom, a finer k-mesh than the energies' moved an energy of adsorption by up to 0.007 eV (0.4%), a wider cell (where the site was the same) by 0.01 eV (0.6%), and more held layers by 0.05 eV (2.7%), where the percentages are of those energies' mean size. The clean slab has no moment in rev-vdW-DF2, but r²SCAN+rVV10 has a magnetic state that is 1 meV an atom lower, which isn't used.", "method": "Plane-wave PAW DFT in our DFT code. rev-vdW-DF2 made the structures and vibrations, from starts that learned potentials proposed, and r²SCAN+rVV10, optB88-vdW and RPBE are single points on those structures. optB88-vdW is close kin to rev-vdW-DF2, so their agreement shows little, and RPBE has no dispersion, so it binds large fragments too weakly. A star marks what is adsorbed. Each fragment is alone in its cell on a clean face, where a film that grows is crowded and rough. Energies are electronic, with no zero-point energy unless they say so. The slab is Al32Ru32, with its lowest 32 atoms held, in a cell of 1.01 nm² by 22.5 Å, with a dipole correction. Its k-mesh is 2×2 shifted for structures and 3×3 for energies, which are extrapolated from a Gaussian smearing of 0.2 eV. Each energy had a search for lower electronic states. rev-vdW-DF2's also tested for a magnet, and the other methods have spin only where it found one. Wavenumbers are with the slab held still, so by the reduced mass the stretch of a bond to one of its atoms is too low, by up to about half where that atom is much the lighter. Reactants and products are each at their lowest found, and apart, from runs that aren't among those timed here. Free molecules and solids were relaxed in rev-vdW-DF2 too, in cells and meshes of their own, and each method has one cutoff for them and the slab. Atoms count as bonded within 1.22 times the sum of their covalent radii plus 0.1 Å, and hollows of different stacking aren't told apart.", "search": "The learned potential PET-MAD began 18 scans and 40 guesses with the bonds half made, and refined the lowest, which it also tried at 24 other places. Another learned potential climbed from 32 copies of the lowest tops. DFT tried 3 of the lowest paths, and a lower one may exist. Moves between sites and conformers are taken to be faster than the step. One calculator jumped between all these structures, which is the likely cause of any warning on its trajectory's energy.", "known_errors": ["Against 15 barriers of small molecules on Ru, Rh, Ir and NiAl, derived from measurements (three are those of functionals that match molecular beams, one of them RPBE), the mean absolute error was 0.41 eV (46% of the mean size) in rev-vdW-DF2, 0.50 (55%) in r²SCAN+rVV10, 0.35 (39%) in optB88-vdW and 0.16 (18%) in RPBE. On average rev-vdW-DF2 put the 7 from the gas 0.56 eV (77%) too low, the 5 splittings on the surface 0.29 eV (31%) too low and the 3 recombinations 0.28 eV (22%) too high. In rev-vdW-DF2, 29 differences between them of over 0.2 eV (0.87 on average) were 58% off, and 86% had the right sign. So rev-vdW-DF2 missed our pass mark (0.2 eV and 25%, with differences under 50% off and 85% right in sign). RPBE met it. Trends between faces are barely tested. No measured case had a halogen, a precursor or a large ligand, or was on Mo or a silicide.", "A random 162 steps were searched again on PET-MAD alone, about three times as hard and from another seed. In rev-vdW-DF2 its top was over 0.1 eV lower (about 14% of a typical barrier) in 24, and that much higher in 11. Only 10 of the lower ones were converged saddles that lead to the products, and those were at most 0.5 eV lower.", "As a test of the program alone, VASP made r²SCAN+rVV10 single points on the same structures for 1099 steps of smaller fragments without spin. Its barriers differed from our DFT code's by a mean 0.004 eV (0.6% of their mean size), and by at most 0.03."], "outcome": "The top is a saddle that was converged on DFT's forces, with a negative curvature along its mode. DFT relaxations from its two sides gave the structures before and after it. Those could stop at 0.05 eV/Å, so either may be a shelf and no true minimum.", "top_above_the_reactants_eV": {"rev-vdW-DF2": 0.53, "r²SCAN+rVV10": 0.6, "optB88-vdW": 0.54, "RPBE": 0.66, "range": "0.13 eV, 22% of their mean size (0.07 eV without RPBE)"}, "top_above_the_free_molecule_eV": {"rev-vdW-DF2": -0.16, "r²SCAN+rVV10": -0.22, "optB88-vdW": -0.17, "RPBE": 0.5, "range": "0.72 eV, 274% of their mean size (0.06 eV without RPBE)", "signs": "differ, but only by RPBE's"}, "reaction_energy_eV": {"rev-vdW-DF2": -0.98, "r²SCAN+rVV10": -1.05, "optB88-vdW": -0.99, "RPBE": -0.68, "range": "0.37 eV, 40% of their mean size (0.07 eV without RPBE)", "signs": "agree"}, "rates": {"about": "By transition-state theory, at kT/h over the highest in free energy of the top and the two sides, with no tunnelling, diffusion or count of equivalent paths. Where two fragments meet, a constant is per site, and is to be multiplied by both coverages. The adsorbate's atoms vibrate harmonically on a rigid slab, with imaginary modes and those under 50 cm⁻¹ raised to that, which understates the entropy of what is loosely bound.", "°C": [200, 300, 400], "forward": {"rev-vdW-DF2_zero_point_change_to_the_top_eV": -0.21, "rev-vdW-DF2_prefactor_over_the_top_at_300_°C_per_s": "1.1e+13", "log10_rate_constant_per_s": {"rev-vdW-DF2": [9.6, 10.2, 10.7], "r²SCAN+rVV10": [8.8, 9.6, 10.2], "optB88-vdW": [9.5, 10.1, 10.6], "RPBE": [8.2, 9.1, 9.8], "range": [1.4, 1.1, 0.9], "range_without_RPBE": [0.8, 0.6, 0.5]}}, "backward": {"rev-vdW-DF2_zero_point_change_to_the_top_eV": -0.07, "rev-vdW-DF2_prefactor_over_the_top_at_300_°C_per_s": "5.3e+13", "log10_rate_constant_per_s": {"rev-vdW-DF2": [-1.6, 1.1, 3.0], "r²SCAN+rVV10": [-3.2, -0.2, 1.9], "optB88-vdW": [-1.9, 0.9, 2.9], "RPBE": [0.2, 2.6, 4.3], "range": [3.4, 2.8, 2.4], "range_without_RPBE": [1.6, 1.3, 1.1]}}, "from_the_gas": {"about": "Of an ideal gas that is trapped at every collision, and then either leaves or takes this step, on 15 sites a nm².", "collisions_per_site_and_s_at_10_Pa": [14000.0, 13000.0, 12000.0], "log10_chance_per_collision": {"rev-vdW-DF2": [-0.2, -0.4, -0.6], "r²SCAN+rVV10": [-0.1, -0.2, -0.3], "optB88-vdW": [-0.2, -0.4, -0.5], "RPBE": [-6.8, -6.0, -5.4], "range": [6.7, 5.8, 5.1], "range_without_RPBE": [0.1, 0.2, 0.3]}}}, "in_rev-vdW-DF2": {"apart": {"CH3OH*": "O to 1 Ru", "CH3O*": "O to 2 Al and 1 Ru", "H*": "H to 2 Ru"}, "along_the_path": {"before": {"eV_against_the_top_on_the_structures_mesh": -0.33, "parting_O5–H6_Å": 0.99, "bonded": "O to 1 Al"}, "top": {"eV_against_the_top_on_the_structures_mesh": 0.0, "parting_O5–H6_Å": 1.27, "bonded": "O to 1 Al; H to 1 Ru"}, "after": {"eV_against_the_top_on_the_structures_mesh": -1.49, "parting_O5–H6_Å": 2.96, "bonded": "O to 2 Al and 1 Ru; H to 2 Ru"}}, "at_the_top": {"bonds_to_the_slab_Å": {"O5–Al(s)": [1.9], "H6–Ru(s)": [1.98]}, "own_bonds_Å": {"C1–H2": 1.1, "C1–H3": 1.1, "C1–H4": 1.1, "C1–O5": 1.44}, "bader_charge_e": -0.46, "bader_charges_e": {"C1": 0.46, "H2": 0.03, "H3": 0.03, "H4": 0.02, "O5": -1.19, "H6": 0.2}, "work_function_eV": {"clean": 4.91, "with_it": 4.4}, "d_band_centre_of_the_bonded_atoms_when_clean_eV": -0.83, "largest_move_of_a_slab_atom_Å": 0.16, "wavenumbers_cm-1": "1100i 53 72 86 115 203 356 636 958 1056 1119 1178 1405 1433 1439 2934 3010 3031", "structure_Å": "C1 0.00 0.00 3.14; H2 -0.72 0.59 3.72; H3 0.97 0.00 3.66; H4 -0.37 -1.03 3.03; O5 0.18 0.62 1.85; H6 -0.79 1.18 1.27; Al(s) 0.77 0.12 0.11; Ru(s) -1.94 0.26 -0.04"}}, "notes": ["No barrier was sought between the gas and its adsorbed state."], "run_times": ["a search for a fragment's poses with the learned potential PET-MAD (70 atoms): 190 s on 16 vCPUs (Intel Xeon).", "a search for a step's saddles with the learned potential PET-MAD (70 atoms): 836 s on 16 vCPUs (AMD EPYC).", "rev-vdW-DF2 search for a saddle and its ends in our DFT code, with the learned potential PET-MAD choosing the steps (70 atoms): 694 s on 16 vCPUs (AMD EPYC).", "rev-vdW-DF2 relaxation of a slab in our DFT code (64 atoms): 22 s on 16 vCPUs (AMD EPYC).", "rev-vdW-DF2 single point on a slab in our DFT code, with a search for lower electronic states, 3 runs (64 to 70 atoms): 40 to 566 s each on 16 vCPUs (Intel Xeon).", "r²SCAN+rVV10 single point on a slab in our DFT code, with a search for lower electronic states, 2 runs (64 to 70 atoms): 60 to 125 s each on 16 vCPUs (AMD EPYC, Intel Xeon).", "optB88-vdW single point on a slab in our DFT code, with a search for lower electronic states, 2 runs (64 to 70 atoms): 50 to 61 s each on 16 vCPUs (Intel Xeon).", "RPBE single point on a slab in our DFT code, with a search for lower electronic states, 2 runs (64 to 70 atoms): 22 to 103 s each on 16 vCPUs (Intel Xeon).", "searches for saddles and their ends with a learned potential, and not DFT (70 atoms): 6 s on one shared H100.", "rev-vdW-DF2 force constants of an adsorbate by finite differences in our DFT code (70 atoms): 636 s on 16 vCPUs (Intel Xeon)."]}